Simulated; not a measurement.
{"formula": "SrMgGe", "space_group": "Pnma", "property": "surface energy and band edges", "of": {"face": "(1 0 1)", "termination": "SrGe, with Sr at 0.16 Å beneath it as cut"}, "method": {"name": "r²SCAN on a slab, with HSE06 for the band edges that are marked so", "program": "dft", "known_error": "In our tests on ten faces, ionisation energies were on average 0.4 eV off in HSE06 and 0.8 in r²SCAN, and up to 1.1 and 1.7 too low (MgO), and seven faces' affinities 0.3 and 0.4 eV off on average, and up to 0.9 and 1.2; the surface energy is untested."}, "notes": ["The band edges given are the crystal's own.", "The surface stress is rough: in our test on one face of a metal, it went from 0.8 to 1.9 N/m with the mesh and the thickness.", "The slab is bare and stoichiometric. A learned potential (PET-OMat) chose its cut and starting positions, from which r²SCAN relaxed it, with its middle held. A reconstruction may have been missed.", "The remaining notes are on the crystal's structure and ground state.", "A real form can lie above another if it is made at high pressure or temperature. DFT can also misrank two forms, as r²SCAN puts rutile above anatase, and hcp Co above bcc."], "caution": "Some of these results are doubtful; see the notes after them.", "structure": {"cell": {"a": 7.842, "b": 4.605, "c": 8.567}, "sites": [["Sr", "4c", 0.0151, 0.25, 0.1834], ["Mg", "4c", 0.1413, 0.25, 0.5629], ["Ge", "4c", 0.2803, 0.25, 0.8914]], "relaxed_in": "r²SCAN", "starting_structure": "a calculated one from the Materials Project", "slab": {"atoms": 36, "thickness_A": 17.4, "surface_cell": {"a": 4.6, "b": 11.61, "gamma": 90.0}}}, "values": {"surface_energy_J_per_m2": 0.72, "ionisation_energy_eV": 2.54, "electron_affinity_eV": 2.23, "ionisation_energy_hse06_eV": 2.61, "electron_affinity_hse06_eV": 2.21, "work_function_eV": 2.41, "gap_at_face_eV": 0.0, "tensile_surface_stress_averaged_over_directions_N_per_m": 0.5, "outer_atoms_move_out_from_slab_middle_A": {"Ge": -0.15, "Sr": 0.17}}, "ground_state": {"method": "r²SCAN", "program": "dft", "energy_above_hull_meV_per_atom": 11, "magnetic_order": "none"}, "notes_on_the_results": {"notes": ["The face has states of its own at the Fermi level. Moments or a larger reconstruction could open a gap and lower the energy.", "HSE06 was run on a mesh that is coarse for a slab with no gap, so its band edges are less sure.", "The cut breaks 11.2 Sr–Ge (3.25 to 3.33 Å) and 3.7 Mg–Ge (3.02 Å) bonds per nm², besides 11.2 Sr–Mg (3.61 to 3.69 Å) and 7.5 Sr–Sr (3.90 Å) contacts, for the two new faces together.", "The remaining notes are on the crystal's structure and ground state.", "The crystal lies 11 meV per atom above another structure of this formula, one built by analogy with a form of BaMgGe, in space group P4/nmm.", "In r²SCAN, a gap as narrow as this crystal's is often half the real one, or less."]}, "run_times": {"this_property": ["The learned potential PET-OMat, first guess at the structure, which DFT may not use (12 atoms): 14 s on 4 vCPUs (AMD EPYC).", "The learned potential PET-OMat, screening and relaxations of candidate slabs, 3 runs (at most 128 atoms): from 30 s (1 face) to 4.5 min (14 faces) on 16 vCPUs (AMD EPYC), summing to 5.9 min.", "r²SCAN relaxation in a fixed cell, 7 runs (cell with vacuum): from 17 s (24 atoms, 15 k-points, 5 steps) to 60 s (36 atoms, 32 k-points, 4 steps) on 16 vCPUs (AMD EPYC), summing to 3.5 min.", "r²SCAN single point, 6 runs: from 16 s (24 atoms, 28 k-points, cell with vacuum) to 54 s (36 atoms, 28 k-points, cell with vacuum) on 16 vCPUs (AMD EPYC), summing to 3.4 min.", "r²SCAN single point, 6 runs: from 16 s (12 atoms, 140 k-points) to 91 s (24 atoms, 28 k-points, cell with vacuum) on 4 vCPUs (AMD EPYC), summing to 3.6 min.", "r²SCAN single point with band energies, 3 runs (36 atoms, cell with vacuum): from 43 s to 89 s (both of those: 28 k-points, bands at 22 k-points) on 16 vCPUs (AMD EPYC), summing to 3.5 min.", "r²SCAN single point with band energies, 2 runs (12 atoms, bands at 1 k-point): 10 s (54 k-points) and 15 s (72 k-points) on 4 vCPUs (AMD EPYC).", "HSE06 single point with band energies (12 atoms, 54 k-points, bands at 4 k-points): 33 s on 16 vCPUs (AMD EPYC).", "HSE06 single point, 3 runs (24 atoms, cell with vacuum): from 4.8 min (8 k-points) to 8.1 min (12 k-points) on 16 vCPUs (AMD EPYC), summing to 19 min.", "Together these used 10 vCPU-hours.", "These runs were for 3 cuts of its faces together."]}}